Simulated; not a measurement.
{"formula": "Li2Cr2O7·2H2O", "space_group": "Cc", "property": "relaxed structure and formation energy", "method": {"name": "r²SCAN", "program": "dft", "known_error": "On oxides and halides in our tests, it missed measured formation enthalpies by 0.07 eV per atom and volumes by 1% on average. Its competing phases and elements may have used any of our builds. Put on one zero, their energies agreed within 0.13 meV per atom in nine of ten, but about one magnetic run in fifty ended in another state."}, "notes": ["A learned potential took the relaxation's first steps, and DFT finished it. No distortion of lower symmetry was looked for, except any that an order of spins or orbitals brings, so the crystal may be unstable against one.", "The hull is built from a list of measured and predicted phases of these elements, in the same method. Most of those were relaxed by a learned potential and then loosely by DFT, which in a few left the potential's cell as it was.", "In our tests the cohesive energies of 22 transition metals missed by 0.4 eV per atom on average, and a compound carries its elements' errors in proportion.", "The formation energy leaves out zero-point energy, which matters with so much hydrogen.", "A label such as Li1 counts that element's sites, in the structure's order.", "The formation energy is relative to bcc Li, antiferromagnetic bcc Cr, O₂ molecules and H₂ molecules.", "In a chromate or an alkali metal's vanadate, the gap in r²SCAN can be too wide, as four were by 15 to 23% in our tests."], "caution": "Some of these results are doubtful; see the notes after them.", "values": {"formation_energy_eV_per_atom": -1.635, "energy_above_hull_meV_per_atom": 23, "cohesive_energy_eV_per_atom": 4.28, "band_gap_eV": 3.06, "gap_is_direct": false, "least_direct_gap_eV": 3.08, "density_g_per_cm3": 2.16, "volume_Å3_per_atom": 12.03, "magnetic_order": "none", "dimensions_of_bonding": 3, "is_polar": true, "nearest_neighbours_Å": {"O–H": 0.97, "Cr–O": 1.59, "Li–O": 1.85}, "neighbours": {"Li1": "4 O at 1.95 to 2.02 Å [LiO₄, with angles of 92 to 146°]", "Li2": "4 O at 1.85 to 2.05 Å [LiO₄, with angles of 97 to 132°]", "Cr1 and Cr2": "4 O at 1.59 to 1.78 Å [CrO₄ tetrahedron, uneven bonds, angles 105 to 111°]", "O1, O3, O4, O6 and O8": "1 Cr at 1.60 to 1.63 Å and 1 Li at 1.93 to 2.01 Å", "O2": "2 H at 0.97 Å (105° apart) and 1 Li at 1.85 Å", "O5": "2 Cr at 1.77 and 1.78 Å (122° apart)", "O7": "2 H at 0.97 and 0.98 Å (104° apart) and 2 Li at 2.02 and 2.05 Å (Li–O–Li 111°)", "O9": "1 Cr at 1.59 Å", "H1": "1 O at 0.97 Å, facing 1 O at 1.75 Å (O–H···O 172°)", "H2, H3 and H4": "1 O at 0.97 to 0.98 Å, facing 1 O at 1.84 to 1.97 Å (O–H···O 160 to 173°)"}, "shortest_distances_of_other_pairs_Å": {"Cr–Cr": 3.11, "Li–Cr": 3.3, "Li–Li": 3.35}, "lowest_mixture_of_other_formulas": [{"formula": "Li2Cr2O7", "space_group": "C2/c", "share_of_atoms": 0.647, "formation_energy_eV_per_atom": -1.984, "structure_is_from": "the Materials Project"}, {"formula": "H2O", "space_group": "Cmc2_1", "share_of_atoms": 0.353, "formation_energy_eV_per_atom": -1.045, "structure_is_from": "the Materials Project"}], "energy_above_that_mixture_meV_per_atom": 18}, "measured": ["Measured on Li2Cr2O7(H2O)2 (phase not stated): density 2.34 g/cm³ (from specific gravity).", "Measured on Li2Cr2O7(H2O)2 (phase not stated): density 2.34 g/cm³ (303 K)."], "structure": {"cell": {"a": 12.227, "b": 7.41, "c": 9.177, "beta": 100.2}, "sites": [["Li", "4a", 0, 0.0692, 0], ["Li", "4a", 0.2452, 0.4198, 0.2937], ["Cr", "4a", 0.1752, 0.1489, 0.7724], ["Cr", "4a", 0.3702, 0.186, 0.0387], ["O", "4a", 0.075, 0.193, 0.858], ["O", "4a", 0.1044, 0.3679, 0.3304], ["O", "4a", 0.1362, 0.0073, 0.6421], ["O", "4a", 0.2231, 0.332, 0.7093], ["O", "4a", 0.2859, 0.0546, 0.9002], ["O", "4a", 0.2959, 0.3084, 0.1269], ["O", "4a", 0.3472, 0.3191, 0.4765], ["O", "4a", 0.4504, 0.3164, 0.9617], ["O", "4a", 0.4404, 0.0419, 0.1448], ["H", "4a", 0.0462, 0.4384, 0.27], ["H", "4a", 0.0658, 0.2946, 0.3925], ["H", "4a", 0.3053, 0.3336, 0.5574], ["H", "4a", 0.3419, 0.1907, 0.4542]], "relaxed_in": "r²SCAN", "before_relaxation": {"source": "a calculated one from the Materials Cloud three-dimensional crystals database, as copied in the data set Massive Atomic Diversity", "space_group": "Cc", "cell": {"a": 12.109, "b": 7.392, "c": 9.136, "beta": 99.38}, "sites": [["Li", "4a", 0, 0.0818, 0], ["Li", "4a", 0.247, 0.4115, 0.2895], ["Cr", "4a", 0.1797, 0.156, 0.7697], ["Cr", "4a", 0.3784, 0.1896, 0.0253], ["O", "4a", 0.0828, 0.2059, 0.8634], ["O", "4a", 0.1009, 0.3443, 0.2983], ["O", "4a", 0.1346, 0.0172, 0.6392], ["O", "4a", 0.2301, 0.3381, 0.7041], ["O", "4a", 0.2922, 0.0553, 0.8912], ["O", "4a", 0.3049, 0.3039, 0.1233], ["O", "4a", 0.3445, 0.311, 0.4727], ["O", "4a", 0.4532, 0.3286, 0.9433], ["O", "4a", 0.4562, 0.0475, 0.1251], ["H", "4a", 0.0459, 0.426, 0.2389], ["H", "4a", 0.0575, 0.2766, 0.3629], ["H", "4a", 0.302, 0.3264, 0.5575], ["H", "4a", 0.337, 0.1807, 0.448]]}}, "notes_on_the_results": {"notes": ["Through its 4 O, Li1 shares corners with 1 Li (Li–O–Li 111°) and 3 Cr. Through its 4 O, Li2 shares corners with 1 Li (Li–O–Li 111°) and 2 Cr. Through its 4 O, Cr1 shares corners with 3 Li and 1 Cr (Cr–O–Cr 122°). Through its 4 O, Cr2 shares corners with 2 Li and 1 Cr (Cr–O–Cr 122°).", "The crystal lies 23 meV per atom above another structure of this formula, one from the Materials Project in space group C2/c. That structure has a formation energy of −1.658 eV per atom and 10.7 Å³ per atom, and is listed with 34 atoms in its primitive cell. On its own mesh of k-points, that structure's gap is 2.9 eV in r²SCAN. The Materials Project or the COD lists a sample in that space group.", "No moments survive from a start with parallel spins.", "The band gap is indirect, from a point near k = (0, 0.4, 0) to Γ. The least direct gap lies at a point near k = (0, 0.25, 0). Here k is in the reciprocal axes of the conventional cell."]}, "run_times": {"relaxation_and_ground_state": ["The learned potential PET-OMat, first guess at the structure, which DFT may not use (34 atoms): 11 s on 4 vCPUs (Intel Xeon).", "r²SCAN single point, 2 runs (34 atoms): 16 s (24 k-points, spin-polarised) and 19 s (100 k-points) on 16 vCPUs (AMD EPYC).", "r²SCAN relaxation (34 atoms, 24 k-points, 9 steps): 20 s on 16 vCPUs (AMD EPYC).", "r²SCAN single point with band energies, 2 runs (34 atoms, 24 k-points): 13 s (bands at 23 k-points) and 22 s (bands at 72 k-points) on 16 vCPUs (AMD EPYC).", "Together these used 25 vCPU-minutes."]}}